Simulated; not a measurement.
{"formula": "Rb2PdCl6", "space_group": "Fm-3m", "property": "phonon spectrum", "method": {"name": "harmonic phonons by finite displacements in r²SCAN+rVV10", "program": "The DFT code for the forces and phonopy 4.13 for the interpolation, with our own scripts for the force constants and sums", "known_error": "In our tests of r²SCAN on insulators without moments, the highest optical frequency at Γ, without any longitudinal shift, was typically 1.3% from the measured one (91 crystals) and the entropy at 298 K 1.2% (62), with nine in ten within about 6 and 4%, but one soft polar mode was 30% too low."}, "notes": ["The force constants are from frozen waves at 6 distinct wavevectors, on a superlattice that is at least 19 Å across.", "The LO–TO splitting is from Born charges and ε∞ found by perturbation theory with r²SCAN.", "The optical frequencies at Γ are without the shift of the longitudinal modes.", "The sums over the modes are given whether or not the crystal survives to each temperature, and leave out anharmonicity and thermal expansion.", "An instability between the calculated wavevectors could be missed, as could a weak one to a uniform strain.", "The Debye temperature is that of a Debye spectrum with the same mean frequency, and can lie far from the usual one, which rests on the sound waves.", "The dispersion's lines are in the reciprocal axes of the conventional cell, and run from Γ up to the wave that doubles the primitive cell. A point with * is interpolated, which is least sure for the lowest branches, and can make a real mode imaginary. At ζ = 0 the longitudinal modes have their shift for that direction.", "The remaining notes are on the crystal's structure and ground state.", "In our tests on compounds of Rh, Ir, Pd, Pt or Au with oxygen or a halogen, the gap in r²SCAN+rVV10 was typically 30 to 50% narrower than HSE06's, which may itself be too wide."], "values": {"has_imaginary_modes": false, "highest_frequency_cm-1": 353, "optical_frequencies_at_gamma_cm-1": [61, 61, 61, 67, 67, 67, 80, 80, 80, 145, 145, 145, 170, 170, 170, 189, 189, 189, 285, 285, 318, 341, 341, 341], "highest_longitudinal_frequency_at_gamma_cm-1": 352, "frequencies_at_zone_boundary_cm-1": {"L": [37, 37, 56, 56, 73, 75, 78, 78, 78, 81, 86, 86, 139, 149, 149, 164, 164, 166, 184, 184, 195, 288, 288, 313, 329, 329, 353], "X": [55, 55, 55, 55, 63, 67, 77, 78, 78, 89, 94, 94, 146, 147, 147, 159, 159, 171, 187, 187, 187, 285, 292, 312, 333, 336, 336]}, "dispersion_cm-1": {"(ζ, 0, 0)": {"ζ = 0": [0, 0, 0, 61, 61, 61, 67, 67, 67, 80, 80, 97, 145, 145, 145, 170, 170, 170, 189, 189, 189, 285, 285, 318, 341, 341, 352], "ζ = 1/2": [32, 32, 48, 62, 64, 64, 67, 73, 73, 85, 85, 96, 145, 145, 145, 165, 165, 171, 188, 188, 188, 285, 288, 315, 338, 338, 344], "ζ = 1": [55, 55, 55, 55, 63, 67, 77, 78, 78, 89, 94, 94, 146, 147, 147, 159, 159, 171, 187, 187, 187, 285, 292, 312, 333, 336, 336]}, "(ζ, ζ, 0)": {"ζ = 0": [0, 0, 0, 61, 61, 61, 67, 67, 67, 80, 80, 97, 145, 145, 145, 170, 170, 170, 189, 189, 189, 285, 285, 318, 341, 341, 352], "ζ = 1/2": [35, 46, 58, 61, 62, 69, 73, 78, 78, 86, 87, 88, 142, 145, 150, 165, 165, 166, 184, 188, 191, 287, 288, 313, 329, 336, 348], "ζ = 1": [55, 55, 55, 55, 63, 67, 77, 78, 78, 89, 94, 94, 146, 147, 147, 159, 159, 171, 187, 187, 187, 285, 292, 312, 333, 336, 336]}, "(ζ, ζ, ζ)": {"ζ = 0": [0, 0, 0, 61, 61, 61, 67, 67, 67, 80, 80, 97, 145, 145, 145, 170, 170, 170, 189, 189, 189, 285, 285, 318, 341, 341, 352], "ζ = 1/4*": [24, 24, 45, 61, 61, 68, 70, 72, 72, 83, 83, 94, 142, 147, 147, 168, 168, 168, 187, 187, 192, 286, 286, 315, 336, 336, 352], "ζ = 1/2": [37, 37, 56, 56, 73, 75, 78, 78, 78, 81, 86, 86, 139, 149, 149, 164, 164, 166, 184, 184, 195, 288, 288, 313, 329, 329, 353]}}, "density_of_states": {"bin_width_cm-1": 20, "percent_of_modes": [0, 3, 10, 19, 12, 0, 0, 12, 10, 11, 0, 0, 0, 0, 7, 4, 8, 3]}, "mean_frequency_cm-1": 156, "mean_frequency_by_element_cm-1": {"Rb": 71, "Pd": 208, "Cl": 176}, "debye_temperature_of_the_mean_frequency_K": 300, "widest_gap_cm-1": 90, "branch_groups": [{"branches": 12, "range_cm-1": [0, 97], "kinetic_energy_percent": {"Rb": 49, "Cl": 41}}, {"branches": 3, "range_cm-1": [139, 150], "kinetic_energy_percent": {"Cl": 99}}, {"branches": 3, "range_cm-1": [159, 171], "kinetic_energy_percent": {"Cl": 98}}, {"branches": 3, "range_cm-1": [184, 195], "kinetic_energy_percent": {"Cl": 83, "Pd": 16}}, {"branches": 2, "range_cm-1": [285, 292], "kinetic_energy_percent": {"Cl": 100}}, {"branches": 1, "range_cm-1": [312, 318], "kinetic_energy_percent": {"Cl": 100}}, {"branches": 3, "range_cm-1": [329, 353], "kinetic_energy_percent": {"Cl": 55, "Pd": 45}}], "zero_point_energy_meV_per_atom": 29.0, "vibrational_free_energy_meV_per_atom": {"50 K": 28, "100 K": 22, "200 K": -1, "298 K": -35, "600 K": -184, "1000 K": -439}, "vibrational_entropy_J_per_K_mol_atoms": {"50 K": 6.2, "100 K": 15.4, "200 K": 28.9, "298 K": 38.0, "600 K": 54.9, "1000 K": 67.5}, "isochoric_heat_capacity_J_per_K_mol_atoms": {"50 K": 9.8, "100 K": 16.7, "200 K": 21.9, "298 K": 23.4, "600 K": 24.5, "1000 K": 24.8}, "isochoric_specific_heat_at_298_K_J_per_g_K": 0.43, "mean_on_site_force_constant_N_per_m": {"Rb": 27, "Pd": 371, "Cl": 82}, "rms_displacement_along_one_axis_at_298_K_Å": {"Rb": 0.153, "Pd": 0.111, "Cl": 0.148}, "rms_displacement_along_one_axis_at_0_K_Å": {"Rb": 0.055, "Pd": 0.039, "Cl": 0.062}}, "structure": {"cell": {"a": 9.789}, "sites": [["Rb", "8c", 0.25, 0.25, 0.25], ["Pd", "4a", 0, 0, 0], ["Cl", "24e", 0.238, 0, 0]], "relaxed_in": "r²SCAN+rVV10", "starting_structure": "a calculated one from the Materials Project"}, "ground_state": {"method": "r²SCAN+rVV10", "program": "dft", "energy_above_hull_meV_per_atom": 0, "magnetic_order": "none"}, "notes_on_the_results": {"notes": ["The zone's boundary is listed only where a wave doubles the cell. The softest mode there has 45% of its kinetic energy on Cl, 31% on Rb and 24% on Pd, and moves the atoms mostly across the wavevector."]}, "run_times": {"this_property": ["r²SCAN+rVV10 single point (9 atoms, 128 k-points): 9 s on 4 vCPUs (AMD EPYC).", "r²SCAN+rVV10 single point, 22 runs: from 9 s (9 atoms, 128 k-points) to 42 s (36 atoms, 32 k-points) on 16 vCPUs (AMD EPYC), summing to 9.1 min.", "r²SCAN DFPT permittivity and Born charges with their ground state (9 atoms, 5×5×5 k-mesh, further k-points of its own for the field's response): 10 s on 16 vCPUs (AMD EPYC).", "phonopy, phonon spectrum and thermal properties from given force constants (9 atoms): 3 s on 4 vCPUs (AMD EPYC).", "phonopy, phonon density of states from given force constants (9 atoms): 3 s on 4 vCPUs (AMD EPYC).", "phonopy, phonon dispersion from given force constants (9 atoms): 2 s on 4 vCPUs (AMD EPYC).", "Together these used 2.5 vCPU-hours."]}}